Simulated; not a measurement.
{"formula": "MgCd7O8", "space_group": "P3m1", "property": "spin–orbit splittings at the band edges", "method": {"name": "r²SCAN with spin–orbit coupling", "program": "dft", "known_error": "In our tests on 11 semiconductors with no atom heavier than tellurium, r²SCAN's split-off energies were typically 5% under the measured ones (in Carrier and Wei, arXiv:cond-mat/0403409), while its gaps are usually too narrow, and its spin splittings have had only one test against measurement (Sakano et al., arXiv:1205.3005)."}, "notes": ["The bands, and so the gap, were made self-consistent with spin–orbit coupling, with no atom moved.", "The remaining notes are on the crystal's structure and ground state.", "The gap of an oxide of Zn, Cd, In or tetravalent Sn in r²SCAN is often half the real one."], "caution": "Some of these results are doubtful; see the notes after them.", "values": {"r²SCAN_gap_without_the_coupling_eV": 0.51, "r²SCAN_gap_with_the_coupling_eV": 0.49, "valence_top_at": "Γ", "conduction_bottom_at": "Γ", "valence_spin_splitting_meV": 0, "valence_spin_splitting_coefficient_α_eV_Å": 0.07, "conduction_spin_splitting_meV": 0, "conduction_spin_splitting_coefficient_α_eV_Å": "under 0.05"}, "structure": {"cell": {"a": 7.184, "c": 5.597}, "sites": [["Mg", "1a", 0, 0, 0], ["Cd", "1b", "1/3", "2/3", 0.4919], ["Cd", "3d", 0.5026, 0.4974, 0.9916], ["Cd", "3d", 0.8376, 0.1624, 0.498], ["O", "1a", 0, 0, 0.3512], ["O", "1b", "1/3", "2/3", 0.8873], ["O", "3d", 0.5019, 0.4981, 0.3877], ["O", "3d", 0.8464, 0.1536, 0.8947]], "relaxed_in": "r²SCAN", "starting_structure": "a calculated one, made by putting other elements into a structure from the Materials Project or the Crystallography Open Database and relaxing it with the learned potential PET-OMat"}, "ground_state": {"method": "r²SCAN", "program": "dft", "energy_above_hull_meV_per_atom": 89, "magnetic_order": "none"}, "notes_on_the_results": {"notes": ["r²SCAN's gap with the coupling, 0.49 eV, is well under HSE06's with spin–orbit coupling, 1.44, which can make the spin splittings many times too large.", "Without the coupling, the valence edge at Γ has three levels within 189 meV. With it, the second pair of levels there lies 41 meV lower than the first, and the third 212 meV lower. The closest fit to one threefold level has a split-off energy of 56 meV. That doesn't count as a value, since unrelated levels can fit an energy so far under their spread by chance.", "Without the coupling, the conduction edge isn't a threefold level that lies clear of the other bands, so it gets no split-off energy.", "Spins at the valence edge: the band's two branches lie within 1 meV of each other. Near Γ they part by 2αk, with a linear coefficient α of 0.07 eV Å across [0 0 1] and next to nothing along it. The two branches carry next to no spin.", "Spins at the conduction edge: the band's two branches lie within 1 meV of each other. Near Γ they have no splitting that is linear in k, or one with a coefficient under 0.05 eV Å."]}, "run_times": {"this_property": ["r²SCAN+SOC single point with band energies (16 atoms, 80 k-points, with a search for the band edges over many further k-points): 44 s on 16 vCPUs (AMD EPYC)."]}}